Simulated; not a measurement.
{"formula": "BiAl2SbO8", "space_group": "Cmmm", "property": "spin–orbit splittings at the band edges", "method": {"name": "r²SCAN with spin–orbit coupling", "program": "dft", "known_error": "In our tests on 11 semiconductors with no atom heavier than tellurium, r²SCAN's split-off energies were typically 5% under the measured ones (in Carrier and Wei, arXiv:cond-mat/0403409), while its gaps are usually too narrow, and its spin splittings have had only one test against measurement (Sakano et al., arXiv:1205.3005)."}, "notes": ["The bands, and so the gap, were made self-consistent with spin–orbit coupling, with no atom moved.", "The crystal has an inversion, which with time reversal keeps every level twofold, so no band's spins are split.", "The remaining notes are on the crystal's structure and ground state.", "The gap in r²SCAN is typically 20 to 30% too narrow, by our tests."], "values": {"r²SCAN_gap_without_the_coupling_eV": 1.11, "r²SCAN_gap_with_the_coupling_eV": 1.15, "valence_top_at": "Γ", "conduction_bottom_at": "Γ", "valence_spin_splitting_meV": 0, "valence_spin_splitting_coefficient_α_eV_Å": 0, "conduction_spin_splitting_meV": 0, "conduction_spin_splitting_coefficient_α_eV_Å": 0}, "structure": {"cell": {"a": 6.374, "b": 6.487, "c": 6.188}, "sites": [["Bi", "2a", 0, 0, 0], ["Al", "4l", 0, 0.5, 0.2579], ["Sb", "2d", 0, 0, 0.5], ["O", "4g", 0.321, 0, 0], ["O", "4h", 0.309, 0, 0.5], ["O", "8n", 0, 0.2065, 0.2625]], "relaxed_in": "r²SCAN", "starting_structure": "a calculated one from the Alexandria database"}, "ground_state": {"method": "r²SCAN", "program": "dft", "energy_above_hull_meV_per_atom": 69, "magnetic_order": "none"}, "notes_on_the_results": {"notes": ["Without the coupling, neither edge is a threefold level that lies clear of the other bands, so no split-off energy is given."]}, "run_times": {"this_property": ["r²SCAN+SOC single point with band energies (12 atoms, 72 k-points, with a search for the band edges over many further k-points): 9 s on 16 vCPUs (AMD EPYC)."]}}